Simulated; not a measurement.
{"formula": "Hg3SnO2F6", "space_group": "P-3m1", "property": "Bader charges", "method": {"name": "r²SCAN+rVV10, with Bader's analysis of the density", "program": "our DFT code", "known_error": "In our tests on over 100 crystals, our DFT code's and VASP's mean charges of an element differed by 0.01 e in the median, and by about 0.3 e at most, in perchlorates, where our DFT code's match a calculation with all the electrons."}, "notes": ["A Bader charge is not an oxidation state: in a salt it's usually smaller, and in an alloy it also counts how the atoms share the space.", "Our own script averages the atoms' charges, and gives any maximum of the density on a bond between two like atoms of a non-metal or metalloid to those atoms.", "The values leave out spin–orbit coupling.", "The remaining notes are on the crystal's structure and ground state.", "The gap of a halide in r²SCAN+rVV10 is typically 25 to 35% too narrow, by our tests."], "values": {"mean_charges_e": {"Hg": 1.17, "Sn": 2.83, "O": -0.91, "F": -0.76}, "mean_basin_volumes_Å3": {"Hg": 21.4, "Sn": 9.3, "O": 15.0, "F": 15.9}}, "structure": {"cell": {"a": 6.842, "c": 5.15}, "sites": [["Hg", "3e", 0.5, 0, 0], ["Sn", "1b", 0, 0, 0.5], ["O", "2d", "1/3", "2/3", 0.1108], ["F", "6i", 0.1367, 0.8633, 0.7186]], "relaxed_in": "r²SCAN+rVV10", "starting_structure": "a calculated one from the Alexandria database"}, "ground_state": {"method": "r²SCAN+rVV10", "program": "our DFT code", "energy_above_hull_meV_per_atom": 0, "magnetic_order": "none"}, "notes_on_the_results": {"notes": ["The basins leave out 5% of the cell, where the density is under 0.001 electrons per bohr³.", "The remaining notes are on the crystal's structure and ground state.", "The crystal's relaxation began in space group C2/m with 12 atoms in the primitive cell, and ended within 0.03 Å of the higher symmetry of space group P-3m1."]}, "run_times": {"this_property": ["Our DFT code, r²SCAN+rVV10 single point with Bader charges (12 atoms, 192 k-points): 20 s on 16 vCPUs (Intel Xeon)."]}}